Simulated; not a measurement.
{"formula": "AuHfN", "space_group": "I4/mmm", "property": "relaxed structure and formation energy", "method": {"name": "r²SCAN", "program": "dft", "known_error": "On compounds other than oxides and halides in our tests, it missed measured formation enthalpies by 0.06 eV per atom and volumes by 1.6% on average. Its competing phases and elements may have used any of our builds. Put on one zero, their energies agreed within 0.13 meV per atom in nine of ten, but about one magnetic run in fifty ended in another state."}, "notes": ["A learned potential took the relaxation's first steps, and DFT finished it. No distortion of lower symmetry was looked for, except any that an order of spins or orbitals brings, so the crystal may be unstable against one.", "The values with spin–orbit coupling rest on a further run, with no atom moved. All the others leave it out.", "The hull is built from a list of measured and predicted phases of these elements, in the same method. Most of those were relaxed by a learned potential and then loosely by DFT, which in a few left the potential's cell as it was.", "In our tests the cohesive energies of 22 transition metals missed by 0.4 eV per atom on average, and a compound carries its elements' errors in proportion.", "The states at the Fermi level are averaged over about 0.1 eV.", "The formation energy is relative to fcc Au, hcp Hf and N₂ molecules.", "Our list of phases has no other structure of this formula, so none was compared."], "values": {"formation_energy_eV_per_atom": -1.225, "energy_above_hull_meV_per_atom": 56, "cohesive_energy_eV_per_atom": 6.08, "band_gap_eV": 0.0, "states_at_fermi_level_per_eV_per_atom": 0.21, "unenhanced_sommerfeld_coefficient_mJ_per_K2_per_mol_of_atoms": 0.49, "density_g_per_cm3": 13.33, "volume_Å3_per_atom": 16.17, "magnetic_order": "none", "formation_energy_with_spin_orbit_eV_per_atom": -1.233, "band_gap_with_spin_orbit_eV": 0.0, "states_at_fermi_level_with_spin_orbit_per_eV_per_atom": 0.2, "dimensions_of_bonding": 3, "is_polar": false, "nearest_neighbours_Å": {"Hf–N": 2.12, "Au–Au": 2.73}, "neighbours": {"Au": "4 Au at 2.73 Å and 4 Hf at 3.06 Å", "Hf": "4 N at 2.12 Å, 4 Au at 3.06 Å and 4 Hf at 3.24 Å", "N": "4 Hf at 2.12 Å"}, "lowest_mixture_of_other_formulas": [{"formula": "Hf7N8", "space_group": "P-1", "share_of_atoms": 0.625, "formation_energy_eV_per_atom": -1.907, "structure_is_from": "OQMD"}, {"formula": "HfAu4", "space_group": "Pnma", "share_of_atoms": 0.208, "formation_energy_eV_per_atom": -0.433, "structure_is_by_analogy": true}, {"formula": "Au", "share_of_atoms": 0.167}], "energy_above_that_mixture_meV_per_atom": 56}, "structure": {"cell": {"a": 3.866, "c": 12.982}, "sites": [["Au", "4c", 0, 0.5, 0], ["Hf", "4e", 0, 0, 0.1829], ["N", "4d", 0, 0.5, 0.25]], "relaxed_in": "r²SCAN", "before_relaxation": {"source": "a calculated one from the Alexandria database", "space_group": "I4/mmm", "cell": {"a": 3.894, "c": 13.062}, "sites": [["Au", "4c", 0, 0.5, 0], ["Hf", "4e", 0, 0, 0.184], ["N", "4d", 0, 0.5, 0.25]]}}, "notes_on_the_results": {"notes": ["Through its 4 N, Hf shares edges with 4 Hf, and corners with 4 Hf (Hf–N–Hf 131°). That count leaves out Au.", "No lower state came from starting with parallel spins.", "Its electrons could fill whole bands, but these overlap the next by at least 0.90 eV."]}, "run_times": {"relaxation_and_ground_state": ["The learned potential PET-MAD, first guess at the structure, which DFT may not use (6 atoms): 11 s on 4 vCPUs (AMD EPYC).", "r²SCAN single point, 5 runs (6 atoms): from 7 s (400 k-points, light settings) to 13 s (972 k-points) on 4 vCPUs, summing to 46 s.", "r²SCAN relaxation (6 atoms, 400 k-points, 5 steps): 13 s on 4 vCPUs (AMD EPYC).", "r²SCAN relaxation (6 atoms, 972 k-points, 4 steps): 8 s on 16 vCPUs (AMD EPYC).", "r²SCAN single point with band energies (6 atoms, 512 k-points, bands at 210 k-points): 19 s on 4 vCPUs (Intel Xeon).", "r²SCAN single point with density of states (6 atoms, 243 k-points, 1,944-point k-mesh for the density of states): 14 s on 4 vCPUs (Intel Xeon).", "r²SCAN+SOC single point with density of states (6 atoms, 243 k-points, 1,944-point k-mesh for the density of states): 10 s on 16 vCPUs (AMD EPYC).", "Together these used 12 vCPU-minutes."]}}